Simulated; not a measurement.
{"material": "amorphous Sb₁₇Te₄₇Se₃₆", "nominal_atomic_percent": {"Sb": 17.0, "Se": 36.0, "Te": 47.0}, "how_its_cells_were_made": "A learned potential (a NEP) cooled 6 melts of about 100 atoms (starting temperature 1200 K) at 0.7 K/ps, under 0.3 GPa, and another, PET-MAD, annealed them. VASP, in r²SCAN+rVV10 without spin, then relaxed each glass's atoms and volume at 0 K. The melts were cooled under a load, which was chosen to bring six trial glasses near their measured densities. So fast a quench leaves more disorder than a real glass has, and the composition may really crystallise or unmix.", "cell": "Number 5 of 6. One cell's values scatter about the glass's.", "atoms_in_the_cell": {"Sb": 16, "Se": 35, "Te": 46}, "structure": {"method": "A learned potential's quench, last relaxed in r²SCAN+rVV10 by our DFT code.", "cubic_cell_side_angstrom": 14.684, "positions_angstrom": {"Sb": [[5.1, 6.58, 13.12], [3.02, 11.69, 2.51], [6.3, 9.92, 0.88], [0.38, 2.68, 0.63], [12.44, 6.74, 10.16], [1.22, 6.5, 7.66], [6.11, 2.8, 9.52], [14.39, 2.11, 8.0], [11.17, 3.97, 8.29], [13.35, 4.21, 3.61], [6.19, 14.0, 2.0], [1.88, 8.29, 4.39], [4.97, 14.44, 11.78], [6.41, 10.82, 4.91], [8.3, 6.08, 9.13], [9.92, 5.23, 5.06]], "Se": [[10.68, 4.79, 10.75], [1.0, 10.87, 4.42], [4.37, 2.24, 11.43], [8.73, 12.43, 6.36], [11.05, 6.4, 7.22], [4.65, 13.0, 4.16], [2.97, 8.42, 6.71], [12.28, 12.4, 10.75], [2.42, 5.96, 10.01], [10.78, 8.76, 10.73], [4.46, 1.26, 2.32], [8.05, 7.13, 1.0], [12.7, 11.99, 2.54], [3.78, 8.5, 14.56], [1.8, 1.88, 9.53], [3.07, 5.09, 13.22], [6.34, 4.5, 0.36], [4.6, 9.49, 3.47], [8.28, 2.11, 10.9], [0.04, 8.44, 8.92], [8.16, 11.22, 2.29], [6.52, 5.07, 10.84], [0.55, 5.25, 1.11], [11.26, 6.47, 3.18], [1.52, 14.09, 2.33], [11.34, 10.0, 4.6], [14.18, 7.39, 5.27], [12.69, 2.5, 1.72], [4.96, 12.22, 0.36], [6.55, 0.61, 14.08], [13.94, 4.55, 8.85], [8.38, 3.95, 7.67], [11.57, 3.13, 5.21], [2.64, 9.38, 12.58], [5.26, 10.65, 7.28]], "Te": [[8.29, 2.96, 3.01], [2.68, 4.94, 4.37], [0.68, 10.95, 14.34], [9.07, 2.63, 14.03], [9.97, 10.26, 6.7], [5.88, 14.65, 8.03], [7.49, 9.62, 12.77], [11.06, 11.52, 14.19], [1.36, 11.57, 10.86], [5.89, 6.87, 7.79], [3.2, 3.25, 7.86], [9.68, 8.54, 2.75], [0.84, 14.23, 6.15], [5.46, 11.03, 11.01], [10.9, 13.91, 3.35], [14.03, 11.97, 8.89], [4.06, 1.18, 6.25], [8.45, 0.66, 4.51], [9.47, 13.55, 0.97], [3.85, 8.02, 10.55], [13.38, 9.28, 6.83], [12.49, 0.97, 9.8], [3.47, 12.94, 9.57], [10.79, 0.54, 13.65], [5.81, 6.51, 3.62], [1.91, 11.74, 6.72], [10.77, 14.6, 7.82], [8.91, 12.01, 12.47], [7.21, 11.42, 8.79], [2.77, 14.24, 13.6], [5.93, 3.85, 4.25], [7.36, 7.75, 5.6], [12.49, 10.14, 11.97], [14.2, 13.35, 1.03], [10.95, 4.57, 14.57], [12.52, 7.72, 14.44], [0.46, 0.19, 12.19], [14.55, 8.94, 1.29], [8.51, 14.52, 9.87], [4.83, 2.47, 0.0], [12.84, 13.37, 6.1], [3.1, 5.1, 1.36], [9.38, 6.68, 13.53], [1.02, 2.73, 4.29], [14.54, 2.92, 12.55], [14.11, 6.52, 12.49]]}}, "density": {"method": "The volume that VASP's r²SCAN+rVV10 gave after the learned potential's quench.", "known_error": "It was about 4% under the measured density in 32 chalcogenide glasses and films.", "g_per_cm3": 5.55}, "thermal_conductivity": {"method": "Calculated by the harmonic theory of Allen and Feldman, in r²SCAN+rVV10 without spin, by our plane-wave PAW DFT code. That relaxed the cell's atoms again at its volume, to 0.003 eV/Å, and found its force constants by perturbation theory, at 300 eV and Γ. They were interpolated to 4×4×4 wavevectors. The long-ranged forces of the Born charges are left out in this cell, where the filled and empty levels at that k-point, which may be a defect's, lie within 0.5 eV, and the levels there are smeared by 0.05 eV. A mode's diffusivity sums its couplings to the others by the heat flux, and we gave that sum's delta function a Gaussian's standard deviation of 0.29 meV, which is four spacings of the lower half of the modes. The modes have Bose–Einstein statistics, and the structure is frozen at every temperature. Anharmonicity, the long free paths of sound waves, any electrons' heat and a film's interfaces are left out.", "known_error": "It usually reads low, and it failed its check on changes. For about 35 chalcogenide glasses and films at room temperature, it gave a median of about 0.75 of the measured value, and 0.6 to 1.15 for eight in ten. Most bulk selenides read about 0.7, as did Ge₂Sb₂Te₅, the best-measured film, while one laboratory's films and two Te-rich glasses mostly read high. It followed the changes among bulk Ge–Ga–Se glasses, but among like tellurides it did worse than assuming none. Other temperatures are unchecked, and many such glasses soften or crystallise below 600 K.", "at_300_k_w_per_m_k": 0.17, "along_x_y_and_z_at_300_k_w_per_m_k": [0.176, 0.166, 0.169], "by_temperature_w_per_m_k": {"100 K": 0.16, "150 K": 0.166, "200 K": 0.169, "250 K": 0.17, "300 K": 0.17, "400 K": 0.171, "500 K": 0.171, "600 K": 0.172}}, "run_times": ["r²SCAN+rVV10 relaxation, perturbation theory and Allen–Feldman sums in our DFT code (97 atoms): 1,170 s on 16 vCPUs (AMD EPYC)."]}